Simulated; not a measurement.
{"formula": "Ca2ZrO4", "space_group": "Pbam", "property": "point defect", "of": {"defect": "interstitial Ca"}, "method": {"name": "r²SCAN supercell at one k-point, searched from several starting structures in PBEsol, relaxed in VASP, given its energies by single points in our DFT code, corrected for its size, and set against HSE06's band edges", "program": "VASP 6.6.1 for the supercells' structures, with our DFT code for their energies, our DFT code for the band edges and the permittivity, and pydefect 0.10.1 for the correction", "known_error": "This sort of defect wasn't checked systematically, but donors' levels deeper than 0.1 eV were 0.4 eV from measured ones on average, and anion vacancies' 0.6 eV; formation energies were 0.5 eV off for Schottky and Frenkel pairs, nearly all in halides, and a like calculation of neutral oxygen vacancies was 0.8 eV off. All those tests but the oxygen vacancies' had VASP's energies for the supercells, and not our DFT code's. The cells weren't relaxed again in our DFT code, which would usually change the energies only slightly. A capture's relaxation and emission peak are more sensitive to that."}, "notes": ["Charges from +2 to 0 were calculated, in a supercell of 84 atoms whose images lie 11.4 Å apart. There, at one mean-value k-point, away from Γ, VASP relaxed seven defect structures with PBEsol, and then, with r²SCAN, the best at each charge that the defect held. A relaxation stops, often at its first step in the second functional, once it is predicted to gain under 4 meV more in the first or 8 meV in the second, and that gain is counted. One that runs out of steps may have up to 50 meV left. The size correction (after Kumagai and Oba) uses a static permittivity of 13 to 25 by axis.", "Only its likeliest places were calculated, so a lower one may have been missed. Only the nearest neighbours are listed, so longer bonds may be left out. HSE06 often makes so wide a gap too narrow, by a few tenths of an eV or, in the widest, by over 2 eV, so levels may lie further from one edge or both than is given, and one just inside the true gap may be missed. The edges' error also passes into the formation energies of charged states, and of those with a shallow or localised carrier.", "The remaining notes are on the crystal's structure and ground state.", "The gap in r²SCAN is typically 20 to 30% too narrow, by our tests."], "caution": "Some of these results are doubtful; see the notes after them.", "structure": {"cell": {"a": 5.716, "b": 9.854, "c": 3.289}, "sites": [["Ca", "4g", 0.0667, 0.3197, 0], ["Zr", "2b", 0, 0, 0.5], ["O", "4g", 0.2293, 0.0439, 0], ["O", "4h", 0.1389, 0.8055, 0.5]], "relaxed_in": "r²SCAN", "starting_structure": "a calculated one from the Open Quantum Materials Database"}, "values": {"host_band_gap_eV": 5.46, "stable_charges": [2, 1, 0], "further_charges_may_be_stable": true, "transition_levels": [{"charges": "+2/+1", "above_valence_band_eV": 4.61, "below_conduction_band_eV": 0.85}, {"charges": "+1/0", "above_valence_band_eV": 5.02, "below_conduction_band_eV": 0.44}], "formation_energy_with_fermi_level_at_valence_band_top_eV": {"+2": -4.6, "+1": 0.01, "0": 5.03}, "formation_energy_with_fermi_level_in_mid_gap_eV": 0.86, "growth_for_these_energies": {"favours_the_defect": "most", "chemical_potentials_from_elements_at_0_K_eV": {"Ca": -0.7}, "in_equilibrium_with": ["solid CaO from the Materials Project", "solid Zr₃O from the Materials Project"]}, "opposite_growth": {"chemical_potentials_from_elements_at_0_K_eV": {"Ca": -5.38}, "in_equilibrium_with": ["O₂ gas at 1000 K and 1 bar", "solid CaZrO₃ from the Materials Project"], "adds_to_formation_energy_eV": 4.68}, "unpaired_electrons": {"+2": 0, "+1": 1, "0": 0}, "capture_of_a_carrier": {"charge_before": 1, "captures": "hole", "zero_phonon_line_eV": 4.61, "relaxation_energy_eV": null, "mean_phonon_energy_meV": null, "huang_rhys_factor": null, "classical_barrier_to_nonradiative_capture_eV": null, "emission_peak_if_radiative_eV": null, "emission_width_at_300_K_eV": null}}, "ground_state": {"method": "r²SCAN", "program": "our DFT code", "energy_above_hull_meV_per_atom": 0, "magnetic_order": "none"}, "notes_on_the_results": {"notes": ["Aligned by the mean electrostatic potential, HSE06's valence-band top lies 0.74 eV below r²SCAN's, and its conduction-band bottom 0.37 eV above r²SCAN's, whose gap is 4.36 eV with the supercell's settings. Unless it is said below, a deep level stays put while those edges move, so its depth changes by that edge's shift.", "The formation energies and levels are from single points in our DFT code with r²SCAN, at the same k-point, on the structures that VASP relaxed: the perfect cell's and the defect's at charges of +2, +1 and 0. The elements' energies are our DFT code's too, as the chemical potentials are. The structures, the spins, the orbitals that decide which states count and the relaxation that follows a capture are VASP's. So are r²SCAN's own gap and band edges above, and the energy by which the perfect crystal traps a carrier, which therefore compares only roughly with the energies here.", "At a charge of +2, it has 5 O at 2.24 to 2.59 Å and 2 Ca at 2.68 Å. At a charge of +1, with one unpaired electron and 57% of the atoms' spin on one Zr, it has 4 O at 2.23 to 2.36 Å and 2 Ca at 2.71 Å. At a charge of 0, it has 5 O at 2.18 to 2.54 Å.", "From its element at 0 K, whatever else that would form, it costs 0.70 eV less.", "At a charge of +1 the defect can capture a hole from the valence-band top, which frees 4.61 eV. The energy that the atoms then give to phonons is too sensitive to the small forces that were left on the initial structure, so it isn't given, and nor is what follows from it. Any error in HSE06's gap passes into these energies. The hole is taken from its band's edge, though by this method it first traps itself in this crystal, by 0.45 eV, which would lower the zero-phonon line by as much.", "No run was made at a negative charge, since the search stops where PBEsol shows no level of the defect's own for more electrons, so such a state isn't ruled out.", "O₂ is taken as no richer than at 1000 K and 1 bar, and all else is at 0 K. With the Fermi level less than 2.30 eV above the valence-band top its energy is below zero, so it would form until it had pushed the Fermi level back.", "The remaining notes are on the crystal's structure and ground state.", "Learned potentials relaxed some other structures of this formula and put them higher, and DFT didn't calculate them, so one may still be lower."]}, "run_times": {"this_property": ["Our DFT code, r²SCAN single point, 5 runs: from 11 s (84 atoms, 1 k-point) to 69 s (85 atoms, 1 k-point, spin-polarised, charged cell) on 4 vCPUs (Intel Xeon), summing to 2.6 min.", "Our DFT code, HSE06 single point with band energies (14 atoms, 30 k-points, bands at 1 k-point): 30 s on 16 vCPUs (AMD EPYC).", "Our DFT code, r²SCAN single point with band energies (14 atoms, 135 k-points, bands at 4 k-points): 13 s on 4 vCPUs (Intel Xeon 6975P-C).", "Our DFT code, r²SCAN DFPT Γ-point phonons, permittivity and Born charges with their ground state (14 atoms, 60 k-points, further k-points of its own for the field's response): 68 s on 4 vCPUs (Intel Xeon 6975P-C).", "pydefect, finite-size charge corrections, 9 runs: 2 to 3 s each on 4 vCPUs, summing to 21 s.", "Its runs, timed or not, include those on the perfect crystal, and any on an element, but not those behind its hull of competing phases."]}}